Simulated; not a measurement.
{"fragment": "Ru(PF3)3", "formula": "RuP3F9", "face": "RuAl(100)", "about": "Part of a network of reactions for the thermal atomic layer deposition of RuAl on itself. The slab was cut from the crystal at rev-vdW-DF2's lattice (a = 2.993 Å), and is 8.8 Å thick, with its lowest 57% of atoms held and Al outermost. In rev-vdW-DF2 it had the lowest surface energy of 8 endings of 5 low-index faces that aren't polar, each in its smallest cell, at chemical potentials midway between those of the film's equilibria with its two neighbouring solids. In rev-vdW-DF2's tests of this slab with Cl, CO and an adatom, a finer k-mesh than the energies' moved an energy of adsorption by up to 0.02 eV (0.9%), a wider cell (where the site was the same) by 0.02 eV (0.9%), and more held layers by 0.02 eV (1.2%), where the percentages are of those energies' mean size.", "method": "Plane-wave PAW DFT. rev-vdW-DF2 made the structures and vibrations, from starts that learned potentials proposed, and r²SCAN+rVV10, optB88-vdW and RPBE are single points on those structures. optB88-vdW is close kin to rev-vdW-DF2, so their agreement shows little, and RPBE has no dispersion, so it binds large fragments too weakly. A star marks what is adsorbed. Each fragment is alone in its cell on a clean face, where a film that grows is crowded and rough. Energies are electronic, with no zero-point energy unless they say so. The slab is Al72Ru54, with its lowest 72 atoms held, in a cell of 1.61 nm² by 27.5 Å, with a dipole correction. Its k-mesh is 2×2 shifted for structures and 3×3 for energies, which are extrapolated from a Gaussian smearing of 0.2 eV. Each energy had a search for lower electronic states. rev-vdW-DF2's also tested for a magnet, and the other methods have spin only where it found one. Free molecules and solids were relaxed in rev-vdW-DF2 too, in cells and meshes of their own, and each method has one cutoff for them and the slab. Atoms count as bonded within 1.22 times the sum of their covalent radii plus 0.1 Å, and hollows of different stacking aren't told apart. Wavenumbers are with the slab held still, so by the reduced mass the stretch of a bond to one of its atoms is too low, by up to about half where that atom is much the lighter.", "search": "The learned potential PET-MAD relaxed 112 starts, which were made by docking it at random sites. It then tried 96 changes to the lowest. Another learned potential relaxed 144 more starts. DFT relaxed 4 of the proposed structures.", "known_errors": ["Against 9 binding energies of H, O and small molecules on Ru, Rh and Ir, derived from measurements, the mean absolute error was 0.33 eV (29% of the mean size) in rev-vdW-DF2, 0.49 (43%) in r²SCAN+rVV10, 0.33 (29%) in optB88-vdW and 0.29 (25%) in RPBE. In rev-vdW-DF2, all of them were too strong. RPBE's error is mostly that of NH₃ and two alkanes, which it binds too weakly or not at all. In rev-vdW-DF2, 7 differences between them of over 0.2 eV (0.61 on average) were 25% off, and 100% had the right sign. So rev-vdW-DF2 missed our pass mark (0.2 eV and 25%, with differences under 50% off and 85% right in sign). Trends between faces are barely tested. No measured case had a halogen, a precursor or a large ligand, or was on Mo or a compound.", "In all 26 whole reactions that were checked against tabulated enthalpies (of metal halides, carbonyls and RuO₄), all four methods put the way from the gaseous precursor to the film too far uphill, by a mean 1.6 to 1.9 eV a molecule (47% to 57% of the mean size). Their spread doesn't show this error, and how it's shared among the steps is unknown.", "A random 75 early fragments were searched again, about three times as hard and from another seed. In rev-vdW-DF2 that found a state over 0.1 eV lower (3% of a mean formation energy) in 6 of them, by at most 0.8 eV. The larger ones among them had had about 50 to 65 starts on PET-MAD, where later ones have 112."], "first_starts_that_became_something_else_on_PET-MAD": {"Ru(PF2)(PF3)2* + F*": 19, "Ru(PF2)2(PF3)* + 2 F*": 12, "Ru(PF2)(PF)(PF3)* + 3 F*": 12, "Ru(PF)(PF3)2* + 2 F*": 8, "others": 43}, "formation_energy_eV": {"reaction": "Ru(solid) + 9 HF(g) + 3 PH3(g) → Ru(PF3)3* + 9 H2(g)", "rev-vdW-DF2": -8.51, "r²SCAN+rVV10": -9.27, "optB88-vdW": -9.02, "RPBE": -6.12, "range": "3.15 eV, 38% of their mean size (0.76 eV without RPBE)", "signs": "agree"}, "in_rev-vdW-DF2": {"bonded": "Ru to 4 Al; P to 1 Al (×2)", "bonds_to_the_slab_Å": {"Ru1–Al(s)": [2.7, 2.7, 2.73, 2.73], "P3–Al(s)": [2.97], "P11–Al(s)": [2.96]}, "own_bonds_Å": {"Ru1–P3": 2.2, "F2–P3": 1.59, "P3–F4": 1.6, "P3–F5": 1.61, "Ru1–P7": 2.2, "F6–P7": 1.61, "P7–F8": 1.58, "P7–F9": 1.61, "Ru1–P11": 2.21, "F10–P11": 1.6, "P11–F12": 1.59, "P11–F13": 1.61}, "bader_charge_e": -1.89, "bader_charges_e": {"Ru1": -1.13, "F2": -0.79, "P3": 2.17, "F4": -0.81, "F5": -0.83, "F6": -0.83, "P7": 2.21, "F8": -0.79, "F9": -0.83, "F10": -0.81, "P11": 2.17, "F12": -0.79, "F13": -0.82}, "work_function_eV": {"clean": 3.39, "with_it": 4.54}, "largest_move_of_a_slab_atom_Å": 0.11, "wavenumbers_cm-1": "19 30 37 38 41 44 66 72 82 92 97 118 175 196 200 213 213 224 282 289 305 329 335 354 363 373 373 485 487 499 719 723 723 744 745 770 780 784 844", "structure_Å": "Ru1 0.00 0.00 1.85; F2 -0.68 1.63 4.55; P3 -0.45 1.83 2.99; F4 0.60 3.03 3.16; F5 -1.75 2.77 2.79; F6 -1.26 -2.98 2.83; P7 -1.34 -1.37 2.93; F8 -1.30 -1.32 4.51; F9 -2.95 -1.32 2.83; F10 3.03 0.64 3.15; P11 1.84 -0.42 2.99; F12 1.64 -0.64 4.55; F13 2.79 -1.71 2.81; Al(s) 0.03 -2.05 0.09; Al(s) 0.03 2.06 0.07; Al(s) -2.05 0.03 0.09; Al(s) 2.06 0.03 0.07"}, "doubts": ["Some of these results are doubtful; see the notes after them."], "notes_on_the_results": {"doubts": ["In DFT 1 of its 4 starts didn't stay whole, and the lowest of those became Ru(PF2)(PF3)2* + F*, so this minimum may be a high and short-lived one, whose energy is no guide to how strongly the face binds it."]}, "run_times": ["a search for a fragment's poses with the learned potential PET-MAD (139 atoms): 1,214 s on 16 vCPUs (AMD EPYC).", "relaxations with a learned potential, and not DFT (139 atoms): 74 s on one shared H100.", "rev-vdW-DF2 relaxation of a slab, 5 runs (126 to 139 atoms): 84 to 1,717 s each on 16 vCPUs (AMD EPYC, Intel Xeon).", "rev-vdW-DF2 single point on a slab, with a search for lower electronic states, 3 runs (126 to 139 atoms): 52 to 442 s each on 16 vCPUs (AMD EPYC).", "r²SCAN+rVV10 single point on a slab, with a search for lower electronic states, 2 runs (126 to 139 atoms): 325 to 1,040 s each on 16 vCPUs (AMD EPYC, Intel Xeon).", "optB88-vdW single point on a slab, with a search for lower electronic states, 2 runs (126 to 139 atoms): 75 to 91 s each on 16 vCPUs (AMD EPYC).", "RPBE single point on a slab, with a search for lower electronic states, 2 runs (126 to 139 atoms): 62 to 63 s each on 16 vCPUs (AMD EPYC).", "rev-vdW-DF2 force constants of an adsorbate by finite differences in the DFT code, 3 runs (139 atoms): 528 to 3,175 s each on 16 vCPUs (AMD EPYC, Intel Xeon)."]}